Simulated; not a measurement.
{"formula": "GaAl7O12", "space_group": "R-3", "property": "point defect", "of": {"defect": "interstitial Ga"}, "method": {"name": "r²SCAN supercell at one k-point, searched from several starting structures in PBEsol, corrected for its size, and set against HSE06's band edges, with the energies of the states that are stable or nearly so from a larger supercell of 160 atoms", "program": "VASP 6.6.1, with our DFT code for the band edges and the permittivity, and pydefect 0.10.1 for the correction", "known_error": "This sort of defect wasn't checked systematically, but donors' levels deeper than 0.1 eV were 0.4 eV from measured ones on average, and anion vacancies' 0.6 eV; formation energies were 0.5 eV off for Schottky and Frenkel pairs, nearly all in halides, and a like calculation of neutral oxygen vacancies was 0.8 eV off; those tests had no larger supercell."}, "notes": ["Charges from +3 to −1 were calculated, in a supercell of 80 atoms whose images lie 9.6 Å apart. There, at one mean-value k-point, away from Γ, VASP relaxed 44 defect structures with PBEsol, and then, with r²SCAN, the best at each charge that the defect held. A relaxation stops, often at its first step in the second functional, once it is predicted to gain under 4 meV more in the first or 8 meV in the second, and that gain is counted. One that runs out of steps may have up to 50 meV left. The size correction (after Kumagai and Oba) uses a static permittivity of 9.6 to 12.0 by axis.", "The remaining notes are on the crystal's structure and ground state.", "The gap in r²SCAN is typically 20 to 30% too narrow, by our tests."], "caution": "Some of these results are doubtful; see the notes after them.", "values": {"host_band_gap_eV": 7.4, "stable_charges": [3, 1, -1], "transition_levels": [{"charges": "+3/+1", "above_valence_band_eV": 4.95, "below_conduction_band_eV": 2.45}, {"charges": "+1/-1", "above_valence_band_eV": 5.67, "below_conduction_band_eV": 1.73}], "formation_energy_with_fermi_level_at_valence_band_top_eV": {"+3": -5.53, "+2": -0.02, "+1": 4.37, "0": 10.29, "-1": 15.71}, "formation_energy_with_fermi_level_in_mid_gap_eV": 5.57, "growth_for_these_energies": {"favours_the_defect": "most", "chemical_potentials_from_elements_at_0_K_eV": {"Ga": -0.18}, "in_equilibrium_with": ["the phases into which the crystal would decompose, in its place", "solid Al₂O₃ from the Materials Project", "solid GaO from our own calculations"]}, "opposite_growth": {"chemical_potentials_from_elements_at_0_K_eV": {"Ga": -3.57}, "in_equilibrium_with": ["the phases into which the crystal would decompose, in its place", "O₂ gas at 1000 K and 1 bar", "solid Al₂O₃ from the Materials Project"], "adds_to_formation_energy_eV": 3.39}, "capture_of_a_carrier": {"charge_before": -1, "captures": "hole", "zero_phonon_line_eV": 5.42, "relaxation_energy_eV": 1.09, "mean_phonon_energy_meV": 75, "huang_rhys_factor": 14.5, "classical_barrier_to_nonradiative_capture_eV": 4.33, "emission_peak_if_radiative_eV": 4.34, "emission_width_at_300_K_eV": 0.71}}, "structure": {"cell": {"a": 9.575, "c": 13.056}, "sites": [["Ga", "6c", 0, 0, 0.1435], ["Al", "6c", 0, 0, 0.3511], ["Al", "18f", 0.0017, 0.5011, 0.1475], ["Al", "18f", 0.0024, 0.5004, 0.3514], ["O", "18f", 0.0005, 0.347, 0.7513], ["O", "18f", 0.0025, 0.1565, 0.2523], ["O", "18f", 0.0138, 0.179, 0.5833], ["O", "18f", 0.0139, 0.8276, 0.0815]], "relaxed_in": "r²SCAN", "starting_structure": "an ordered model of a disordered alloy, made by putting other elements into a structure from the Materials Project or the Crystallography Open Database and relaxing it with the learned potential PET-OMat"}, "ground_state": {"method": "r²SCAN", "program": "our DFT code", "energy_above_hull_meV_per_atom": 8, "magnetic_order": "none"}, "notes_on_the_results": {"notes": ["Aligned by the mean electrostatic potential, HSE06's valence-band top lies 0.88 eV below r²SCAN's, and its conduction-band bottom 0.15 eV above r²SCAN's, whose gap is 6.37 eV with the supercell's settings. Unless it is said below, a deep level stays put while those edges move, so its depth changes by that edge's shift.", "With r²SCAN, VASP also relaxed the states that are stable or nearly so in a larger supercell, of 160 atoms whose images lie 11.9 Å apart, and corrected them likewise. That changed their energies by +0.06 eV at +3, −0.04 eV at +2, −0.14 eV at +1, −0.25 eV at 0 and −0.39 eV at −1. The results include those changes, while the structures, the relaxation that follows a capture and any other state's energy are the first cell's. Counting from the valence-band top, the first cell alone gave (+3/+1) at 5.05 eV; (+1/−1) at 5.79 eV. A still larger cell might move (+3/+1) and (+1/−1) by up to as much again, either way.", "The level (+3/+1) takes more than one electron at once (negative U), and there the charge +2 lies 0.56 eV higher. The level (+1/−1) takes more than one electron at once (negative U), and there the charge 0 lies 0.25 eV higher.", "At a charge of +3, it has 6 O at 1.92 Å. At a charge of +1, it has 6 O at 2.03 to 2.19 Å and 2 Ga at 2.08 to 2.44 Å. At a charge of −1, it has 2 Ga at 2.15 Å and 6 O at 2.19 to 2.38 Å.", "These energies put the crystal 8 meV per atom above its competing phases of other formulas, which is within the functional's error, so it is taken as level with them, which narrows the chemical potentials' range or fixes them. From its element at 0 K, whatever else that would form, it costs 0.18 eV less.", "At a charge of −1 the defect can capture a hole from the valence-band top, which frees 5.42 eV. The atoms then move, by 1.9 amu^½ Å in mass-weighted distance, and give 1.09 eV to phonons, so the emission peaks at 4.34 eV. Of that relaxation, 0.47 eV is the correction for the cell's size, mostly for the ions' polarisation beyond it. The motion and its forces are only those within the cell. By the forces that set off that motion, the phonons' mean energy is 75 meV, and so the Huang–Rhys factor is 15. That makes the band 0.67 eV wide at half its height in the cold, and 0.71 eV at 300 K. The two states' parabolas cross 4.3 eV up, which is the classical barrier to capture without light. Any error in HSE06's gap passes into these energies. This capture is at the level (0/−1), 5.42 eV above the valence-band top and 1.98 eV below the conduction-band bottom. That isn't among the levels above, since the state at a charge of 0 misses being stable by 0.25 eV where it comes nearest. In that state, with one unpaired electron and 83% of the atoms' spin on two Ga and three O, it has 2 Ga at 2.15 to 2.24 Å and 6 O at 2.19 to 2.25 Å. Stiff modes rule the phonons' mean energy, so the Huang–Rhys factor is a lower bound. The hole is taken from its band's edge, though by this method it first traps itself in this crystal, by 0.85 eV, which would lower the zero-phonon line by as much. In our tests in GaN, this method's emission peaks were 0.15 to 0.9 eV too low.", "O₂ is taken as no richer than at 1000 K and 1 bar, and all else is at 0 K. With the Fermi level less than 1.84 eV above the valence-band top its energy is below zero, so it would form until it had pushed the Fermi level back.", "The size correction reaches 2.5 eV in the first supercell, so the energy at a charge of +3 is less sure. Each charge's spin was chosen in PBEsol, at a k-point that splits degenerate levels, so a higher one may be the true one. Only its likeliest places were calculated, so a lower one may have been missed. Only the nearest neighbours are listed, so longer bonds may be left out. HSE06 often makes so wide a gap too narrow, by a few tenths of an eV or, in the widest, by over 2 eV, so levels may lie further from one edge or both than is given, and one just inside the true gap may be missed. The edges' error also passes into the formation energies of charged states, and of those with a shallow or localised carrier."]}, "run_times": {"this_property": ["Our DFT code, r²SCAN single point (40 atoms, 32 k-points): 21 s on 4 vCPUs (AMD EPYC 7R32).", "Our DFT code, HSE06 single point with band energies (40 atoms, 3×3×3 k-mesh, bands at 4 k-points): 71 s on 16 vCPUs (AMD EPYC 9R45).", "Our DFT code, r²SCAN single point with band energies (40 atoms, 54 k-points, bands at 4 k-points): 31 s on 4 vCPUs (AMD EPYC 7R43).", "Our DFT code, r²SCAN DFPT Γ-point phonons, permittivity and Born charges with their ground state (40 atoms, 32 k-points, further k-points of its own for the field's response): 69 s on 16 vCPUs (AMD EPYC).", "pydefect, finite-size charge corrections, 50 runs: 2 to 4 s each on 4 vCPUs, summing to 1.8 min.", "Its runs, timed or not, include those on the perfect crystal, and any on an element, but not those behind its hull of competing phases."]}}